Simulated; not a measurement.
{"series": "Loss of X from Hf(OiPr)3X as a radical, in the gas", "what_changes": "the ligand X", "about": "These values are gathered from the members' own records, and the series may have further members that aren't given here. A pair of members is compared in the methods that have both. The methods disagree on it if two put it in opposite orders, each by more than any stated margin, and it's otherwise too close to tell if one is within that margin. Signs are counted likewise. A percentage is null where the mean size is within the margin. Agreement between methods doesn't show that they're right.", "quantities": [{"quantity": "the reaction's enthalpy at 298 K, in kJ/mol", "methods_and_checks": ["Single points, in Gaussian bases, on PBE0-D3(BJ) structures, with shared vibrational and spin–orbit terms. CCSD(T) is in a triple-zeta basis, with MP2's correction to quadruple zeta. A member may never have been made. The check that follows covers only the members that are marked as within it. On 30 measured transition metals' bond enthalpies (nearly all to F, Cl or methyl, and none of them to Zr or Hf), ωB97M-V is off by a mean of 18 kJ/mol (4.8%), and passes the marks that were set beforehand."], "members": [{"member": "HfCl(OiPr)3 (X = Cl)", "ωB97M-V": 529.5, "PBE0-D3(BJ)": 519.8, "r²SCAN-D4": 521.1, "ωB97M(2)": 523.0}, {"member": "Hf(NMe2)(OiPr)3 (X = NMe2, dimethylamido)", "ωB97M-V": 379.7, "PBE0-D3(BJ)": 363.4, "r²SCAN-D4": 352.2, "ωB97M(2)": 381.4}, {"member": "Hf(OiPr)4 (X = OiPr, isopropoxo)", "ωB97M-V": 497.6, "PBE0-D3(BJ)": 477.4, "r²SCAN-D4": 471.3, "ωB97M(2)": 498.7}], "agreement": {"margin": 4.0, "all methods": {"on_each_member's_sign": {"agree": 3, "disagree": 0}, "on_each_pair's_order": {"agree": 3, "disagree": 0}}, "PBE0-D3(BJ) against ωB97M-V": {"on_each_member's_sign": {"agree": 3, "disagree": 0}, "on_each_pair's_order": {"agree": 3, "disagree": 0}, "mean_difference": -15.4, "mean_absolute_difference_as_percent_of_the_mean_size": 3.3, "mean_absolute_difference_in_changes_between_members_as_percent_of_their_mean_size": 7.0}, "r²SCAN-D4 against ωB97M-V": {"on_each_member's_sign": {"agree": 3, "disagree": 0}, "on_each_pair's_order": {"agree": 3, "disagree": 0}, "mean_difference": -20.7, "mean_absolute_difference_as_percent_of_the_mean_size": 4.4, "mean_absolute_difference_in_changes_between_members_as_percent_of_their_mean_size": 12.8}, "ωB97M(2) against ωB97M-V": {"on_each_member's_sign": {"agree": 3, "disagree": 0}, "on_each_pair's_order": {"agree": 3, "disagree": 0}, "mean_difference": -1.23, "mean_absolute_difference_as_percent_of_the_mean_size": 0.7, "mean_absolute_difference_in_changes_between_members_as_percent_of_their_mean_size": 5.5}}}, {"quantity": "the length of the bond that breaks, in Å", "methods_and_checks": ["Relaxed in PBE0-D3(BJ), in the DFT code. On 33 measured gas-phase bond lengths, PBE0-D3(BJ) is off by a mean of 0.009 Å (0.5%), and passes the marks that were set beforehand."], "members": [{"member": "HfCl(OiPr)3 (X = Cl)", "PBE0-D3(BJ)": 2.375}, {"member": "Hf(NMe2)(OiPr)3 (X = NMe2, dimethylamido)", "PBE0-D3(BJ)": 2.031}, {"member": "Hf(OiPr)4 (X = OiPr, isopropoxo)", "PBE0-D3(BJ)": 1.92}]}]}